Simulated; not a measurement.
{"formula": "Zr3N4", "space_group": "Fd-3m", "property": "elastic stiffness", "method": {"name": "r²SCAN, from the stresses under strains of about 1% with the atoms relaxed, at 0 K", "program": "dft", "known_error": "In our tests of r²SCAN on semiconductors and insulators without moments, the bulk modulus was typically 6% from the measured one (167 crystals), and the shear modulus 4%, mostly too high (57)."}, "notes": ["The constants are the independent ones, in Voigt's notation.", "The first three moduli are a polycrystal's, as Hill's means of Reuss's and Voigt's bounds, and they give the sound speeds and the Debye temperature. The hydrostatic bulk modulus is a single crystal's, in the limit of zero pressure. The minimum conductivity is Cahill's estimate of what vibrations alone would carry in the same solid fully disordered, at high temperature, and isn't the crystal's.", "An elastically stable crystal can still have unstable vibrations."], "caution": "The crystal's structure or ground state is in some doubt; see the notes after the results.", "values": {"bulk_modulus_GPa": 216, "shear_modulus_GPa": 90.7, "young_modulus_GPa": 239, "poisson_ratio": 0.32, "elastically_stable": true, "elastic_constants_GPa": {"C11": 305, "C12": 171, "C44": 111}, "density_g_per_cm3": 5.74, "hydrostatic_bulk_modulus_GPa": 216, "bulk_modulus_bounds_GPa": [216, 216], "shear_modulus_bounds_GPa": [87.9, 93.5], "universal_anisotropy_index": 0.32, "bulk_over_shear_modulus": 2.38, "young_moduli_along_x_y_z_GPa": [182, 182, 182], "linear_compressibilities_along_x_y_z_per_TPa": [1.54, 1.54, 1.54], "longitudinal_sound_speed_km_per_s": 7.66, "transverse_sound_speed_km_per_s": 3.97, "mean_sound_speed_km_per_s": 4.45, "debye_temperature_K": 555, "minimum_lattice_thermal_conductivity_W_per_m_K": 1.5}, "measured": ["Measured on Zr3N4 (Pnma): Young's modulus 171.5 GPa (film, mean of five paired hardness and modulus readings).", "Measured on Zr3N4 (cubic (c-Zr3N4), I-43d): bulk modulus 219 GPa.", "Measured on Zr3N4 (I-43d): bulk modulus 217 GPa (give or take 20, corrected for porosity, by picosecond laser ultrasonics, on a porous, oxygen-bearing polycrystal).", "Measured on Zr3N4 (cubic (c-Zr3N4), I-43d): density 7.15 g/cm³.", "Measured on Zr3N4 (phase not stated): density 5.9 g/cm³."], "structure": {"origin_choice": 2, "cell": {"a": 9.138}, "sites": [["Zr", "8a", 0.125, 0.125, 0.125], ["Zr", "16d", 0.5, 0.5, 0.5], ["N", "32e", 0.2579, 0.2579, 0.2579]], "relaxed_in": "r²SCAN", "starting_structure": "a calculated one from the Materials Project"}, "ground_state": {"method": "r²SCAN", "program": "dft", "energy_above_hull_meV_per_atom": 43, "magnetic_order": "none"}, "notes_on_the_results": {"notes": ["The remaining notes are on the crystal's structure and ground state.", "The crystal lies 43 meV per atom above another structure of this formula, one from the Materials Project in space group Pnma.", "At its size, the gap in r²SCAN is typically 20 to 40% too narrow, by our tests, and can be under half the real one."]}, "run_times": {"this_property": ["r²SCAN relaxation in a fixed cell for the elastic constants, 2 runs (14 atoms, 7×7×7 k-mesh, 3 steps): 12 to 16 s each on 16 vCPUs (AMD EPYC)."]}}